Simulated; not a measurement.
{"subject": "Segregation of Au to the coincidence interface of Ru(0001) with O-terminated α-quartz SiO2(0001)", "series": ["Guests at the coincidence interface of Ru(0001) with O-terminated α-quartz SiO2(0001), in which the guest changes", "Au at the interfaces of Ru (hcp), in which the other material or the faces that meet changes"], "method": "Plane-wave PAW r²SCAN, at a cutoff of 540 eV, with no spin–orbit coupling, zero-point energy or entropy. The periodic cell has 159 sites and one guest for every 0.82 nm² of the interface, 9.8 Å from its images. Its size is fixed, and its second interface, whose atoms are held, is 14.3 Å away across the Ru. The learned potential PET-MAD proposed forms at the interface from 41 starts. r²SCAN relaxed 7 of those forms, mostly the likeliest to be lowest. The perfect crystal, in a cell of 96 sites, was searched likewise. The starts had the guest both on sites and in holes, and an atom that it replaces goes to the perfect crystal. A guest beside a vacancy wasn't tried, and a large one may lie lower there. Nor was it tried on the sites of the SiO2 or inside that, where it may lie lower. Relaxations ran to 0.015 eV/Å, looser than the program's default, on 6 k-points with a Gaussian smearing of 0.25 eV. Each energy is a single point on 31 k-points, at a smearing of 0.15 eV, with a search for lower electronic states, extrapolated to no smearing. In those the program solves a few k-points and interpolates to the rest, which isn't its default, and the search's trials take a coarser mesh. The other cells' meshes are about as dense. The other methods are such single points on r²SCAN's lowest structures, scaled to their own volume of Ru: PBEsol (510 eV, lengths × 0.9954) and RPBE (510 eV, lengths × 1.0116). Neighbours are an element's atoms up to 1.25 times as far as its nearest. A segregation energy is a form's energy less that of the guest's lowest form in the perfect crystal, so a negative one means that the interface binds it. Whether the guest would dissolve or precipitate isn't tested.", "known_errors": "In our tests on 6 cases at interfaces, twice the area moved the lowest segregation energy by 0.04 eV on average (8% of the mean size, and at most 0.11 eV), and the change in the work of separation by 0.07 eV on average (8% of the mean size, and at most 0.18 eV). Harder searches on other potentials found a form over 0.05 eV lower, in the bulk or at the interface, in none of 20 random cases, and on the faces in 4 of 20. None of those tests had a compound wire or SiO2. ", "lab_check": "Too few measurements could be compared to pass or fail our segregation energies at interfaces. Against the only one, a loosely measured enthalpy at Al's interface with Al₂O₃, r²SCAN bound the guest too weakly, by 57% of the measured size.", "clean_interface": {"method": "r²SCAN", "surface_cells_of_wire_and_partner": [13, 4], "angle_between_their_shortest_lattice_vectors_deg": 13.9, "wire_strain_percent": 0, "partner_principal_strains_percent": [-0.9, -0.9], "wire_thickness_A": 14.3, "partner_thickness_A": 11.2, "wire_atoms_in_a_full_layer": 13, "wire_atoms_added_at_the_interface": 0, "wires_outer_layers": [{"atoms": 13, "spacing_from_the_partners_first_layer_A": 1.63}], "pairs_across_the_interface": {"Ru-O": {"shortest_A": 1.97, "within_2.54_A": {"pairs_per_nm2": 19.4, "mean_A": 2.16}}, "Ru-Si": {"shortest_A": 2.73, "within_3.08_A": {"pairs_per_nm2": 4.9, "mean_A": 2.97}}}, "work_of_parting_one_layer_within_the_wire_J_m2": 5.56, "bonds_that_the_partners_bare_face_formed_A": {"O-O": [1.61, 1.61, 1.61, 1.61]}, "found_by": "learned potentials' searches over translations and the number of the wire's atoms, with the lowest forms relaxed in r²SCAN. The orientation and termination were chosen, and the interface was kept sharp."}, "in_the_perfect_crystal": [{"form": "in place of Ru", "r²SCAN": {"site_without_the_guest": {"neighbours": "12 Ru at a mean 2.67 Å", "Voronoi_volume_A3": 13.5}, "guest_to_neighbours_A": {"Ru": [2.69, 2.69, 2.69, 2.7, 2.7, 2.7, 2.74, 2.74, 2.74, 2.74, 2.74, 2.74]}, "guest_Voronoi_volume_A3": 14.2, "largest_move_of_the_host_A": 0.06, "guest_Bader_charge_e": -0.49}}], "at_the_interface": [{"form": "in place of Ru, 0.9 Å from the plane (the roomiest site)", "such_places_per_nm2": 1.21, "r²SCAN": {"site_without_the_guest": {"neighbours": "9 Ru at a mean 2.65 Å and 3 O at a mean 2.99 Å", "Voronoi_volume_A3": 15.0}, "guest_to_neighbours_A": {"Ru": [2.71, 2.71, 2.72, 2.75, 2.75, 2.76, 2.78, 2.8, 2.81], "O": [2.84, 3.02, 3.17, 3.19, 3.33], "Si": [3.51, 3.73]}, "guest_Voronoi_volume_A3": 16.2, "largest_move_of_the_host_A": 0.18, "guest_Bader_charge_e": -0.26, "segregation_energy_eV": -1.11}}, {"form": "in place of Ru, 0.8 Å from the plane", "such_places_per_nm2": 1.21, "r²SCAN": {"site_without_the_guest": {"neighbours": "1 O at a mean 2.35 Å and 9 Ru at a mean 2.66 Å", "Voronoi_volume_A3": 14.6}, "guest_to_neighbours_A": {"Ru": [2.72, 2.73, 2.73, 2.74, 2.75, 2.75, 2.77, 2.79, 2.82], "O": [2.8, 3.03, 3.18, 3.25, 3.28], "Si": [3.52, 3.63, 4.33]}, "guest_Voronoi_volume_A3": 16.2, "largest_move_of_the_host_A": 0.49, "guest_Bader_charge_e": -0.24, "segregation_energy_eV": -1.02}}, {"form": "in place of Ru, 0.8 Å from the plane", "such_places_per_nm2": 1.21, "r²SCAN": {"site_without_the_guest": {"neighbours": "2 O at a mean 2.36 Å and 9 Ru at a mean 2.67 Å", "Voronoi_volume_A3": 13.7}, "guest_off_that_site_A": 0.31, "guest_to_neighbours_A": {"O": [2.5, 2.67], "Ru": [2.68, 2.72, 2.73, 2.73, 2.77, 2.77, 2.8, 2.83, 2.85]}, "guest_Voronoi_volume_A3": 16.4, "largest_move_of_the_host_A": 0.73, "guest_Bader_charge_e": -0.19, "segregation_energy_eV": -0.7}}, {"form": "in place of Ru, 0.7 Å from the plane", "such_places_per_nm2": 1.21, "r²SCAN": {"site_without_the_guest": {"neighbours": "2 O at a mean 2.22 Å and 9 Ru at a mean 2.73 Å", "Voronoi_volume_A3": 13.4}, "guest_to_neighbours_A": {"O": [2.5, 2.81], "Ru": [2.69, 2.75, 2.75, 2.76, 2.76, 2.77, 2.81, 2.84, 2.88]}, "guest_Voronoi_volume_A3": 16.3, "largest_move_of_the_host_A": 0.62, "guest_Bader_charge_e": -0.18, "segregation_energy_eV": -0.67}}, {"form": "in place of Ru, 0.8 Å from the plane", "such_places_per_nm2": 1.21, "r²SCAN": {"site_without_the_guest": {"neighbours": "1 O at a mean 2.13 Å and 9 Ru at a mean 2.66 Å", "Voronoi_volume_A3": 13.9}, "guest_to_neighbours_A": {"Ru": [2.7, 2.71, 2.75, 2.76, 2.77, 2.78, 2.78, 2.81, 2.83], "O": [2.81, 3.11, 3.31], "Si": [3.59, 3.9, 4.37]}, "guest_Voronoi_volume_A3": 17.3, "largest_move_of_the_host_A": 0.88, "guest_Bader_charge_e": -0.25, "segregation_energy_eV": -0.57}}, {"form": "in place of Ru, 0.8 Å from the plane (the tightest site)", "such_places_per_nm2": 1.21, "r²SCAN": {"site_without_the_guest": {"neighbours": "1 O at a mean 1.97 Å and 9 Ru at a mean 2.64 Å", "Voronoi_volume_A3": 12.4}, "guest_to_neighbours_A": {"O": [2.09], "Ru": [2.69, 2.72, 2.72, 2.72, 2.74, 2.76, 2.77, 2.77, 2.78]}, "guest_Voronoi_volume_A3": 13.9, "largest_move_of_the_host_A": 0.35, "guest_Bader_charge_e": -0.09, "segregation_energy_eV": -0.18}}], "lowest_form": {"segregation_energy_eV": {"r²SCAN": -1.11, "PBEsol": -1.05, "RPBE": -0.99}, "agreement": "The methods agree on the sign. In r²SCAN, PBEsol and RPBE the interface binds the guest. They span 0.12 eV, or 11% of the largest."}, "cohesion": {"method": "The cell is parted between its two materials by 13 Å of vacuum, with a dipole correction, and relaxed. The change in the work of separation is the guest's energy on the faces less that in its lowest form at the interface (Rice and Wang's measure), so a positive one strengthens it and a negative one embrittles it. This is ideal brittle parting, with no plasticity, and it matters only as far as the guest gathers there. r²SCAN relaxed 3 of the potential's forms on the faces. The two materials stay joined at the cell's second interface.", "lab_check": "This sort missed its lab check, of the sign of a guest's effect on adhesion. With the guest in the lowest form that counted on either face, r²SCAN (in some cases r²SCAN+rVV10) had the right sign in 12 of 13 cases where it lowers a measured adhesion, and in 6 of 11 where it raises one (3 of 11 before we found values on oxides' faces unsound, and stopped counting them). With the guest kept on the wire's face those were 9 of 13 and 9 of 11. Most of the measurements are loose, and a bare face can be far more reactive than a real one.", "doubts": ["The bare oxygen-rich face is far more reactive than a real one, and the lowest way of pairing its oxygens wasn't searched for.", "Some of these results are doubtful; see the notes after them."], "with_the_guest_on_the_face_of_the_wire": {"form": "in place of Ru, 0.4 Å beyond the outermost plane of the face of Ru", "r²SCAN": {"site_without_the_guest": {"neighbours": "9 Ru at a mean 2.66 Å"}, "guest_off_that_site_A": 0.36, "guest_to_neighbours_A": {"Ru": [2.76, 2.76, 2.77, 2.77, 2.77, 2.77, 2.89, 2.89, 2.89]}, "largest_move_of_the_host_A": 0.05, "guest_Bader_charge_e": -0.5, "change_in_work_function_eV": 0.05, "segregation_energy_eV": -1.75}, "change_in_work_of_separation_eV_per_guest": {"r²SCAN": -0.64, "PBEsol": -0.63, "RPBE": -0.71}, "at_this_coverage": {"r²SCAN": {"J_m2": -0.12, "percent_of_the_clean_work": -2.9}}, "agreement": "The methods agree on the sign. In r²SCAN, PBEsol and RPBE it lowers the work of this parting, which may not be the easiest. They span 0.08 eV, or 11% of the largest."}, "with_the_guest_on_the_face_of_the_other_material": "No value is given. That parting may be the easier one.", "notes_on_the_results": {"doubts": ["So its faces are metastable, and the value of a guest that disturbs them is unsure by up to about 3.3 eV."]}}, "structure": {"about": "The lowest form at the interface, relaxed in r²SCAN, in Å, from the guest outwards. The interface is normal to z.", "cell": [[9.465, 2.342, 0.0], [-6.761, 7.026, 0.0], [0.334, -0.033, 25.426]], "atoms": "Au 0.00 0.00 0.00; Ru -1.39 -2.31 -0.28; Ru 0.05 -1.47 -2.28; Ru -2.71 0.11 -0.21; Ru 2.73 0.24 -0.17; Ru 1.34 -2.41 -0.02; Ru 1.30 2.43 0.04; Ru -1.33 2.43 -0.25; Ru -1.35 0.88 -2.29; Ru 1.37 0.90 -2.28; O -0.20 2.38 1.54; O 2.24 1.17 1.65; O -2.63 0.09 1.77; O -0.57 -0.97 2.98; O 2.79 -1.27 1.31; Si -2.10 -1.22 2.53; O -2.33 -2.47 1.50; Si 2.73 -0.10 2.53; Ru 2.70 -1.47 -2.18; Ru -2.69 -1.45 -2.26; Ru 0.02 3.21 -2.24; O 0.44 -3.55 1.62; O 1.85 -0.63 3.76; Ru 0.00 0.11 -4.38; Si 0.34 -0.90 4.31; Si -0.73 3.56 2.55; Ru 1.37 -3.79 -2.23; Ru -1.35 -3.83 -2.28; Ru -4.04 2.37 -0.22; Ru 4.07 0.87 -2.22; Ru 2.69 3.20 -2.21; Ru -4.06 0.88 -2.27; Ru 4.15 -2.29 -0.06; Ru -2.70 3.26 -2.23; O -1.77 2.87 3.56; Ru 1.37 -2.24 -4.37; Ru -1.34 -2.23 -4.38; O -2.84 -1.65 3.91; Ru 2.72 0.11 -4.37; Ru -2.70 0.11 -4.39; Ru 1.36 2.46 -4.36; Ru -1.36 2.45 -4.39; O 4.20 0.27 3.07; O -4.80 1.38 1.47; O -0.09 0.30 5.31; Ru -5.36 0.15 -0.19; O 0.47 4.20 3.41; Ru 5.51 0.13 -0.20; O 0.25 -2.26 5.15; O 1.49 2.33 4.98; Ru 5.39 -1.46 -2.24; Si 1.69 3.81 4.39; Si -3.14 2.74 4.40; O -3.30 1.24 4.96; O 5.44 -2.31 1.58; Si 0.61 1.53 6.09; Ru 4.05 -2.23 -4.36; O -4.36 3.14 3.41; Ru -4.04 2.45 -4.38; Si -5.50 2.40 2.53; Ru 0.01 -1.45 -6.51; Ru -1.35 0.89 -6.51; Ru 1.36 0.90 -6.51; Si 5.14 0.31 4.38; Ru -5.41 0.10 -4.37; Ru 5.41 0.11 -4.37; Si -0.45 -3.17 6.29; Ru 6.74 -2.22 -0.24; Ru -2.70 -1.45 -6.50; Ru 2.71 -1.45 -6.50; O -0.52 2.47 6.77; Ru -6.78 2.48 -0.23; O 5.06 -1.15 5.04; Ru 0.00 3.23 -6.50; O -0.96 -4.54 5.62; O -4.76 -0.91 5.46; Si -3.99 0.35 6.13; O 3.63 -3.28 5.65; O -6.41 1.52 3.53; O 1.56 1.03 7.28; O 3.07 -1.02 6.80; O -1.77 -2.50 6.92; Ru -1.35 -3.80 -6.50; Ru 1.35 -3.79 -6.52; Ru 4.06 0.89 -6.50; Ru -4.06 0.89 -6.52; O -2.87 -0.13 7.19; Ru -2.70 3.24 -6.52; Si 4.27 -1.92 6.23; O 0.67 -3.46 7.43; Ru 6.76 -2.24 -4.37; Si 2.55 -0.04 7.96; Si -2.17 -1.35 7.99; Ru -6.75 2.44 -4.37; Ru 5.41 -1.45 -6.52; Ru 0.01 0.12 -8.64; O -5.11 1.22 6.88; Si -0.60 3.56 7.97; O -0.79 -0.90 8.66; Ru -1.35 -2.22 -8.65; Ru 1.36 -2.22 -8.66; Ru -2.70 0.11 -8.64; Ru 2.70 0.11 -8.66; Ru 1.36 2.46 -8.65; Ru -1.34 2.46 -8.66; O 1.79 -0.90 9.09; O 5.34 -2.20 7.40; O 0.87 3.93 8.49; Ru -6.76 0.90 -6.51; O 3.77 0.76 8.62; Ru 4.06 -2.22 -8.65; O -1.39 3.05 9.27; Si 0.34 -0.96 9.81; O -3.87 2.66 8.68; O -3.17 -1.87 9.15; Ru -4.07 2.46 -8.67; Si -5.32 2.30 8.07; Ru 5.42 0.12 -8.64; Ru -5.42 0.12 -8.65; Si 1.81 3.75 9.81; Si -2.84 2.80 9.90; O 0.06 0.33 10.74; Ru -1.35 0.89 -10.76; Ru 0.01 -1.45 -10.80; Ru 1.37 0.90 -10.78; Si 4.84 0.78 9.83; O 1.70 2.35 10.59; O 0.30 -2.26 10.81; Ru 6.76 -2.24 -8.65; Ru -2.69 -1.45 -10.79; Ru 2.71 -1.45 -10.81; Ru -6.75 2.46 -8.66; O -6.17 1.69 9.28; Ru 0.00 3.23 -10.81; O -2.56 1.57 10.97; Ru -1.37 -3.78 -10.77; Ru 1.35 -3.77 -10.82; Ru 4.06 0.92 -10.77; Ru -4.07 0.89 -10.78; Ru -2.71 3.26 -10.80; O -4.66 -0.17 10.64; O 3.35 -3.08 10.93; O 4.50 -0.39 10.94; O -1.23 -4.45 10.91; Ru 5.41 -1.45 -10.76; Ru 0.33 0.13 12.64; Ru -6.75 0.90 -10.80; Ru 1.61 -2.25 12.50; Ru -0.97 -2.24 12.59; Ru -2.37 0.12 12.63; Ru -1.05 2.40 12.62; Ru 1.71 2.40 12.57; Ru 3.11 0.09 12.60; Ru -3.70 2.40 12.59; Ru 4.41 -2.25 12.56; Ru -5.03 0.06 12.57; Ru 5.70 0.04 12.65; Ru -6.52 2.44 12.59; Ru 7.11 -2.26 12.59"}, "run_times": ["relaxations with the learned potential PET-MAD, which propose the guest's sites, 3 runs (96 to 159 atoms): 127 to 1,119 s each on 16 vCPUs (AMD EPYC, Intel Xeon).", "r²SCAN relaxation, 5 runs (96 to 159 atoms): 108 to 779 s each on 8 vCPUs (AMD EPYC).", "r²SCAN single point, with a search for lower electronic states, in the DFT code, 2 runs (96 atoms): 428 to 785 s each on 16 vCPUs (AMD EPYC, AMD EPYC 9755).", "PBEsol stresses of the perfect crystal, for its lattice, in the DFT code (2 atoms): 13 s on 16 vCPUs (AMD EPYC).", "PBEsol single point, with a search for lower electronic states, in the DFT code, 2 runs (96 atoms): 361 to 593 s each on 8 vCPUs (AMD EPYC, AMD EPYC 9755).", "RPBE stresses of the perfect crystal, for its lattice, in the DFT code (2 atoms): 13 s on 16 vCPUs (AMD EPYC).", "RPBE single point, with a search for lower electronic states, in the DFT code, 2 runs (96 atoms): 391 to 467 s each on 8 vCPUs (AMD EPYC).", "r²SCAN relaxation, 8 runs (159 atoms): 17 to 36 s each on one H100.", "r²SCAN relaxation, 9 runs (159 to 160 atoms): 363 to 2,000 s each on 16 vCPUs (AMD EPYC, AMD EPYC 9755, Intel Xeon).", "r²SCAN single point, with a search for lower electronic states, in the DFT code, 2 runs (159 atoms): 54 to 86 s each on one H200.", "r²SCAN single point, with a search for lower electronic states, in the DFT code, 7 runs (159 atoms): 57 to 91 s each on one H100.", "PBEsol single point, with a search for lower electronic states, in the DFT code, 2 runs (159 atoms): 33 to 46 s each on one H100.", "PBEsol single point, with a search for lower electronic states, in the DFT code, 2 runs (159 atoms): 25 to 33 s each on one H200.", "RPBE single point, with a search for lower electronic states, in the DFT code, 3 runs (159 atoms): 30 to 51 s each on one H100.", "r²SCAN relaxation (159 atoms): 20 s on one H200.", "RPBE single point, with a search for lower electronic states, in the DFT code (159 atoms): 42 s on one H200."]}